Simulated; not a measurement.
{"formula": "LiBr", "space_group": "Fm-3m", "property": "relaxed structure and ground state", "method": {"name": "MS2", "program": "VASP 6.6.1", "in_general": "The crystal is relaxed with density functional theory in VASP, a plane-wave PAW code, using MS2, a meta-GGA functional, with spin. DFT starts from a learned potential's guess (PET-MAD or PET-OMat) where that lies near the starting structure, and from the starting structure too where the guess goes far. A few collinear magnetic orders are tried wherever a moment survives, and the relaxation keeps the starting symmetry unless such an order lowers it. All this is at 0 K, for perfectly ordered crystals, without zero-point energy, spin–orbit coupling, a Hubbard U or long-range dispersion forces. VASP gives the energies, forces and stresses, and our own optimiser moves the atoms and the cell, with the stress corrected for the finite cutoff. In our tests, runs on one structure settled in states up to 0.17 eV per atom apart, and volumes were up to 8% too small."}, "values": {"volume_Å3_per_atom": 20.04, "density_g_per_cm3": 3.6, "formation_energy_eV_per_atom": -1.62, "band_gap_eV": 5.99, "least_direct_gap_eV": 5.99, "magnetic_order": "none"}, "structure": {"cell": {"a": 5.432}, "sites": [["Li", "4a", 0, 0, 0], ["Br", "4b", 0.5, 0.5, 0.5]], "relaxed_in": "MS2", "starting_structure": "a measured one from the Crystallography Open Database", "before_relaxation": {"space_group": "Fm-3m", "cell": {"a": 5.501}, "sites": [["Li", "4a", 0, 0, 0], ["Br", "4b", 0.5, 0.5, 0.5]]}}, "measured": ["Measured at an unlisted temperature: a = 5.501 Å (Wyckoff, Crystal Structures, volume 1, 1963; COD 9008664). The relaxed volume is 3.7% smaller."], "notes_on_the_results": {"notes": ["Relaxed LiBr: space group Fm-3m, 2 atoms in the primitive cell, 20.04 Å³ per atom, 3.60 g/cm³", "Neighbours: Li has 6 Br at 2.72 Å [LiBr₆ octahedron]. Br has 6 Li at 2.72 Å. The shortest Li–Li distance is 3.84 Å.", "Formation energy: −1.620 eV per atom, from bcc Li (space group Im-3m) and solid Br₂ (space group Cmce).", "Magnetism: no moments survive from a start with parallel spins.", "Band gap (MS2): 5.99 eV, direct, at Γ. The valence bands are as high at a point near k = (0.12, 0.12, 0), to within 0.01 eV. Here k is in the reciprocal axes of the conventional cell."]}, "run_times": {"this_calculation": ["VASP, MS2 single point, 2 runs (2 atoms): 14 s (8×8×8 k-mesh) and 17 s (5×5×5 k-mesh, spin-polarised, light settings) on 4 vCPUs (Intel Xeon).", "The learned potential PET-OMat, finite-difference Hessian to precondition DFT's relaxation (2 atoms): 10 s on 4 vCPUs (AMD EPYC).", "VASP, MS2 relaxation (2 atoms, 5×5×5 k-mesh, 2 steps): 22 s on 4 vCPUs (Intel Xeon).", "VASP, MS2 single point with band energies (2 atoms, 6×6×6 k-mesh, bands at 77 k-points): 47 s on 4 vCPUs (Intel Xeon).", "Together these used 7.3 vCPU-minutes."]}}